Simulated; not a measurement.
{"formula": "FrEuSb", "space_group": "P4/nmm", "property": "Mössbauer parameters", "of": {"nucleus": "151Eu"}, "method": {"name": "r²SCAN+rVV10", "program": "dft", "known_error": "In our tests its isomer shifts missed 26 measured ones by 1.3 mm/s on average, of a range of 14."}, "notes": ["The parameters are for atoms at rest. Velocities are for the γ ray of 21.54 keV. The coupling is eQVzz, for the ground level's tabulated quadrupole moment Q of +903 mb (Stone, IAEA, INDC(NDS)-0833, 2021).", "The isomer shift is against EuF₃, from the density at the nucleus by a straight line that is fitted to the measured shifts of 26 sites. It spreads the shifts of Eu(II) about half as widely again as they are measured. For Eu(III) it has held only in oxides and a fluoride. Beside Cl and Br, r²SCAN left that ion partly divalent, and its shift 4 mm/s too low. We haven't compared this nucleus's calculated couplings with measured ones.", "Spin–orbit coupling is left out, which can move the gradients at and beside Eu and Sb. In our tests it moved some heavy elements' by next to nothing, and Bi's in Bi₂Se₃ by over half.", "The gradients are those of the magnetic state, whose order, uneven filling of the orbitals or slight distortion can give a site a gradient or an asymmetry that the structure's symmetry forbids.", "The remaining notes are on the crystal's structure and ground state.", "Nearly all the compounds of Fr from which the hull is built are copies of like elements' compounds, so a missing competing phase is likelier than usual.", "r²SCAN can make the volume of a compound of divalent Eu 5% too small.", "r²SCAN puts europium's filled 4f states too high, so the real gap may be much wider than r²SCAN's.", "The ground state's two gaps alone don't show whether spin–orbit coupling has inverted the bands.", "With spin–orbit coupling a gap in r²SCAN+rVV10 is usually too narrow, unless the bands are inverted, so it needn't be nearer the real one than the gap without.", "r²SCAN+rVV10 can choose the wrong magnetic order, or give one to a crystal that really has none."], "values": {"sites": {"Eu": {"isomer_shift_mm_per_s": -9.6, "quadrupole_coupling_mm_per_s": 8.58, "Vzz_1e21_V_per_m2": 6.83, "asymmetry": 0, "Vzz_axis": "along c"}}}, "structure": {"origin_choice": 2, "cell": {"a": 5.565, "c": 8.91}, "sites": [["Fr", "2c", 0.25, 0.25, 0.3685], ["Eu", "2a", 0.75, 0.25, 0], ["Sb", "2c", 0.25, 0.25, 0.8089]], "relaxed_in": "r²SCAN+rVV10", "starting_structure": "a guess, made by putting other elements into another crystal's structure, with its cell estimated from like compounds, by learned potentials and a fit to DFT's volumes"}, "ground_state": {"method": "r²SCAN+rVV10", "program": "dft", "energy_above_hull_meV_per_atom": 0, "magnetic_order": "ferromagnetic"}, "notes_on_the_results": {"notes": ["No hyperfine field is given, since in our tests at Eu and Gd its contact part was 3 to 8 times the whole measured field."]}, "run_times": {"this_property": ["r²SCAN+rVV10 single point with electric field gradients (6 atoms, 256 k-points, spin-polarised): 1.9 min on 4 vCPUs (Intel Xeon)."]}}